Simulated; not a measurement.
{"formula": "MgAuGa2", "space_group": "Cmcm", "property": "electric field gradients and quadrupole couplings", "method": {"name": "r²SCAN", "program": "dft", "known_error": "These runs use's own PAW data, which differ from the ground state's."}, "notes": ["The gradients are for atoms at rest. Vzz is the tensor's principal value of largest size. A coupling is the size of eQVzz/h, for the isotope's tabulated quadrupole moment Q (Stone, IAEA, INDC(NDS)-0833, 2021).", "Spin–orbit coupling is left out, which can move the gradients at and beside Au. In our tests it moved some heavy elements' by next to nothing, and Bi's in Bi₂Se₃ by over half."], "caution": "Some of these results are doubtful; see the notes after them.", "structure": {"cell": {"a": 4.173, "b": 9.426, "c": 7.285}, "sites": [["Mg", "4c", 0, 0.0797, 0.25], ["Au", "4c", 0, 0.7911, 0.25], ["Ga", "8f", 0, 0.3693, 0.0489]], "relaxed_in": "r²SCAN", "starting_structure": "a calculated one from the Alexandria database"}, "values": {"sites": {"Mg": {"Vzz_1e21_V_per_m2": 1.9, "asymmetry": 0.86, "isotope": "25Mg", "quadrupole_coupling_size_MHz": 9.12, "highest_NQR_line_MHz": 2.47}, "Au": {"Vzz_1e21_V_per_m2": -4.51, "asymmetry": 0.13, "Vzz_axis": "along a", "isotope": "197Au", "quadrupole_coupling_size_MHz": 59.6, "highest_NQR_line_MHz": 29.9}, "Ga": {"Vzz_1e21_V_per_m2": 1.21, "asymmetry": 0.51, "isotope": "69Ga", "quadrupole_coupling_size_MHz": 4.99, "highest_NQR_line_MHz": 2.6}}}, "ground_state": {"method": "r²SCAN", "program": "dft", "energy_above_hull_meV_per_atom": 20, "magnetic_order": "none"}, "notes_on_the_results": {"notes": ["By Löwdin's projections in the DFT code, Au's d orbitals hold 9.58 electrons, and dxy + dx²−y² − (dxz + dyz)/2 − dz² is +0.02, with z along the axis of Vzz. These counts move charge from anions to cations, so they compare only between sites with like neighbours, and to about 0.03 electron. A positive imbalance makes Vzz more positive, but uneven p orbitals, which aren't counted, often outweigh it.", "The gradient at Au is less sure than the known error says. Those of linear gold(I) were 11 to 38% too small, and those of square-planar gold(III) up to 1.9 mm/s off, most of all where the measured one is near zero.", "At Mg and Ga, a coarser mesh of k-points may change the gradient by up to a quarter, or by 0.04 × 10²¹ V/m² where it is small.", "Where the asymmetry is near 1, Vzz's sign and axis say little.", "The remaining notes are on the crystal's structure and ground state.", "The crystal's relaxation began in space group P2_1/m with 8 atoms in the primitive cell, and ended within 0.03 Å of the higher symmetry of space group Cmcm."]}, "run_times": {"this_property": ["r²SCAN single point with electric field gradients (8 atoms, 2,816 k-points): 31 s on 16 vCPUs (Intel Xeon).", "r²SCAN single point with electric field gradients on a coarser k-mesh as a check (8 atoms, 1,344 k-points): 50 s on 4 vCPUs (Intel Xeon).", "r²SCAN single point (8 atoms, 640 k-points): 15 s on 16 vCPUs (AMD EPYC).", "Together these used 16 vCPU-minutes."]}}